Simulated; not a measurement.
{"property": "formation energy and charge levels of a defect in a 2D semiconductor or insulator", "host": "monolayer InSe (GaSe type)", "formula": "InSe", "defect": "Sn on a site of In beside O on a site of Se", "symbol": "Sn_In–O_Se", "series": ["Atoms on a site of In, beside O on a site of Se, in monolayer InSe, with what is put in changing", "Monolayers with Sn on the site of a cation beside O on the site of an anion, with the host changing"], "method": "Plane-wave PAW DFT in our DFT code, on a free-standing monolayer that repeats only in its plane, with no symmetry and no vibrations. r²SCAN+rVV10 made 72 rough relaxations in a cell of 36 sites at one k-point, from different sites, remade bonds, random moves and net spins, and from the lowest neutral shapes among 120 relaxations in a learned potential. The search had no starts from the learned potential PET-MAD. In 3,051 other cases its starts gave a neutral form over 0.1 eV (4% of a typical gap) below the other first starts' in 1.0%, and such a form of another defect in 2.4%. That test covered only neutral states. r²SCAN+rVV10 relaxed the lowest few at each charge in the main cell of 144 sites at Γ, and HSE06, which has no dispersion here, relaxed the lowest few of those, and each charge's shape at the next. r²SCAN+rVV10 also tried HSE06's lowest. rev-vdW-DF2 relaxed only r²SCAN+rVV10's lowest, or failing that HSE06's. Each of these three functionals has its own lattice, which is held. Forces were brought under 0.025 eV/Å. The charges from −2 to +2 were tried. The screened hybrid is a single point on HSE06's structure. It is r²SCAN with a share of exact exchange that follows the sheet's calculated screening, from 14% at short range to 100% at long range. Spin–orbit coupling is only in the values that name it, which are single points with any moment along the normal. Each listed charge's lowest state in the main cell was tested by our DFT code's search for lower electronic states. A charged cell is corrected to a lone defect by our own form of the dielectric-slab correction (after Komsa and others, Phys. Rev. X 4, 031044), with r²SCAN+rVV10's static polarisabilities and the far atoms' potentials.", "lab_check_and_known_error": "This kind missed its lab check for levels, sites and ionisation energies, and passed it for the type of doping. The levels were measured by tunnelling in Mo and W dichalcogenides on substrates, while these sheets are free, and are themselves uncertain by 0.1 to 0.35 eV. With spin–orbit shifts added, HSE06's one-electron levels missed 21 measured depths by 0.30 eV on average (14% of the gap, against a mark of 10%), mostly by being shallower, and ordered 87% of clearly different pairs rightly. Its charge transition levels missed 12 by 0.29 eV (15%), the screened hybrid's by 0.27 (14%), and both ordered only 55% rightly. HSE06 had the measured type of doping in 24 of 26 cases, and the site, shape or spin in 10 of 14, some of them measured on thicker crystals, and two hosts' ionisation energies missed by 3% on average. Before doubtful measurements were set aside those were 25 of 29, 10 of 15 and, for three hosts, 6%. No formation energy was checked against a measurement. In r²SCAN+rVV10, and mostly in Mo and W dichalcogenides, a cell about twice as large moved formation energies and levels by 0.02 eV on average (under 1% of the mean energy or gap), though a shallow carrier's can move by 0.2. In that functional VASP repeated 49 formation energies to 0.02 eV on average (0.7% of their mean size), and 99 levels to under 0.01 eV (0.3% of the gap). In 59 cases from across this kind, a search with three times the starts found an HSE06 state that was over 0.1 eV lower (4% of a typical gap) at 10 of 195 charges, by up to 0.85 eV, though at none in a Mo or W dichalcogenide.", "definitions": "A defect counts as named while its guests stay near their sites and no other atom leaves its own by most of a bond. Other defects of the same atoms, such as swaps, weren't searched in full. Charge transition levels are thermodynamic, between the lowest shapes and spins found at each charge, and include the weakly screened energy of charging a sheet in vacuum. Of the band gaps, only the screened hybrid's and G₀W₀'s have that energy too, so a level just beyond another method's edge (a negative depth) can be inside a free sheet's gap. The screened hybrid's depths can be a few tenths of an eV too large, as its gap is mostly wider than G₀W₀'s and lacks spin–orbit coupling. A substrate or a dielectric would narrow the gap, and make donors and acceptors shallower. A carrier spreads over the cell if its mean weight on the outer half of the atoms is over 60% of that on all. A charge that is only such a carrier isn't counted, and a method that doesn't hold a charge has no value for its levels. A defect that is positive at mid-gap acts as a donor, and one that is negative as an acceptor, while a neutral one may still be a deep trap. There two charges are given where a level lies within 0.1 eV, and a neutral defect's spread carrier counts as given up. The screening length is 2π times the in-plane polarisability. One-electron levels are Kohn–Sham eigenvalues above that method's valence band, aligned by the far atoms with no charge correction. They're among the ten bands on either side of the last filled one, less those that spread over the cell. Without spin or spin–orbit coupling each holds two electrons. HSE06's solid reservoirs have r²SCAN+rVV10's cells, which are scaled to its own minimum unless they hold layers, chains or molecules. In a limit that is rich in one of the host's elements, the monolayer sets the other's, and no further compound is considered. A method in which the monolayer is unstable against its elements has no such limits. Heights count from the bent sheet, and nearest atoms are in Å from the defect's middle, with z along the normal. Moments are Hirshfeld's. A small v is a vacancy.", "notes": ["At the charge +2, r²SCAN+rVV10 didn't hold a further hole at the defect.", "At the charge -2, r²SCAN+rVV10 didn't hold a further electron at the defect."], "host_values": {"lattice_constants_Å": {"HSE06": [4.039], "r²SCAN+rVV10": [4.007], "rev-vdW-DF2": [4.049]}, "bonds_in_HSE06_Å": {"In–Se": [2.65], "In–In": [2.8]}, "band_gap_eV": {"HSE06": 2.27, "screened hybrid": 3.18, "r²SCAN+rVV10": 2.07, "rev-vdW-DF2": 1.46, "r²SCAN+rVV10 with spin–orbit coupling": 2.05, "G₀W₀ from r²SCAN, on HSE06's structure": 3.02}, "valence_band_from_the_vacuum_eV": {"HSE06": -6.43, "screened hybrid": -6.95, "r²SCAN+rVV10": -6.27, "rev-vdW-DF2": -6.16, "r²SCAN+rVV10 with spin–orbit coupling": -6.24}, "static_screening_length_in_r²SCAN+rVV10_Å": 40.1, "carriers_trapped_by_the_perfect_sheet": {"about": "In the same cells and methods, the sheet with no defect was searched for a pair of holes or of electrons that traps itself, from joined atoms and broken bonds, and in HSE06 for a single carrier, from a few distortions. A positive depth means that they are lower trapped than in the band, and a negative one that the state is metastable. No barrier to trapping was calculated, and none of this was checked against a measurement.", "states": [{"carriers": "a hole", "structure_in_HSE06": "No bond is made or broken. The largest moment is 0.09 μB, on Se.", "transition": "(+1/0)", "above_the_valence_band_eV": {"HSE06": -0.24, "screened hybrid": 0.2}}, {"carriers": "two holes", "structure_in_HSE06": "One In lies 1.09 Å outwards from a site of In, with 3 Se at 2.52 Å. One In lies 1.09 Å outwards from a site of In, with 3 Se at 2.52 Å. Those two sites are 2.80 Å apart, one above the other.", "transition": "(+2/0)", "above_the_valence_band_eV": {"HSE06": -0.41, "screened hybrid": -0.05, "r²SCAN+rVV10": -0.74}}]}, "formation_energy_eV_per_formula_unit": {"HSE06": -1.29, "r²SCAN+rVV10": -1.2, "rev-vdW-DF2": -0.89}}, "formation_energy_when_neutral_eV": {"from α-Sn, O₂ gas, solid In (I4/mmm) and solid Se (P3_121)": {"HSE06": 0.6, "r²SCAN+rVV10": 0.21, "rev-vdW-DF2": -0.32}, "on the two limits": "They are lower bounds, since a guest's own compounds with the host's elements may form first, which can raise them by several eV.", "In-rich, with Sn from α-Sn and O from O₂ gas": {"HSE06": -0.69, "r²SCAN+rVV10": -0.99, "rev-vdW-DF2": -1.21}, "Se-rich, with Sn from α-Sn and O from O₂ gas": {"HSE06": -0.69, "r²SCAN+rVV10": -0.99, "rev-vdW-DF2": -1.21}}, "energy_to_part_it_into_its_two_neutral_defects_eV": {"HSE06": 0.23, "r²SCAN+rVV10": 0.2, "rev-vdW-DF2": 0.17}, "charge_with_the_Fermi_level_at_mid_gap": {"HSE06": "+1", "screened hybrid": "+1", "r²SCAN+rVV10": "+1", "rev-vdW-DF2": "+1"}, "charges_stable_within_the_gap": {"HSE06": [1, 0, -1], "screened hybrid": [1, 0, -1]}, "charge_transition_levels": [{"transition": "(+1/0)", "from_the_vacuum_eV": {"HSE06": -4.91, "screened hybrid": -4.98, "r²SCAN+rVV10": -4.95, "rev-vdW-DF2": -5.24, "r²SCAN+rVV10 with spin–orbit coupling": -4.95}, "above_the_valence_band_eV": {"HSE06": 1.53, "screened hybrid": 1.97, "r²SCAN+rVV10": 1.32, "rev-vdW-DF2": 0.92, "r²SCAN+rVV10 with spin–orbit coupling": 1.29}, "below_the_conduction_band_eV": {"HSE06": 0.74, "screened hybrid": 1.21, "r²SCAN+rVV10": 0.75, "rev-vdW-DF2": 0.54, "r²SCAN+rVV10 with spin–orbit coupling": 0.75}}, {"transition": "(0/-1)", "from_the_vacuum_eV": {"HSE06": -4.6, "screened hybrid": -4.67, "r²SCAN+rVV10": -4.56, "rev-vdW-DF2": -4.72, "r²SCAN+rVV10 with spin–orbit coupling": -4.55}, "above_the_valence_band_eV": {"HSE06": 1.83, "screened hybrid": 2.28, "r²SCAN+rVV10": 1.71, "rev-vdW-DF2": 1.44, "r²SCAN+rVV10 with spin–orbit coupling": 1.69}, "below_the_conduction_band_eV": {"HSE06": 0.44, "screened hybrid": 0.9, "r²SCAN+rVV10": 0.36, "rev-vdW-DF2": 0.02, "r²SCAN+rVV10 with spin–orbit coupling": 0.36}}], "agreement_of_the_methods": "HSE06, r²SCAN+rVV10 and rev-vdW-DF2 disagree on the sign of the formation energy from the elements, and span 0.92 eV, or 153% of the largest. HSE06, screened hybrid, r²SCAN+rVV10 and rev-vdW-DF2 agree on its charge at mid-gap. From the vacuum, the 4 functionals' (+1/0) levels span 0.33 eV, or 15% of HSE06's gap. From the vacuum, the 4 functionals' (0/-1) levels span 0.16 eV, or 7% of HSE06's gap.", "states": [{"charge": 1, "method": "HSE06", "net_spin_μB": 0, "structure": "One Sn lies 0.15 Å inwards and 0.24 Å sideways from a site of In, with 1 O at 2.04 Å, 2 Se at 2.62 Å and 1 In at 2.89 Å. One O lies 0.86 Å inwards and 0.12 Å sideways from a site of Se, with 1 Sn at 2.04 Å and 2 In at 2.23 Å. The two sites are 2.65 Å apart. The sheet bends by 0.2 Å across the cell. The Sn and the O are 2.05 Å apart.", "Bader_charges_e": ["Sn +1.10", "O -1.28"], "one_electron_levels_in_the_gap_eV": {"HSE06": ["2.00: empty, 49% on Se, 40% on In, 6% on Sn, 5% on O"], "r²SCAN+rVV10 with spin–orbit coupling": ["1.71 (×2): empty"]}, "charge_correction_eV": 0.68, "nearest_atoms": ["Sn 0.00 -0.99 1.10", "O 0.00 0.99 1.64", "In -1.85 2.14 1.21", "In 1.85 2.14 1.21", "Se -1.89 -2.20 2.44", "Se 1.89 -2.20 2.44", "In 0.00 -1.19 -1.78", "Se -1.94 4.44 2.54", "Se 1.94 4.44 2.54", "Se 3.90 1.11 2.55", "Se -3.90 1.11 2.55", "In 1.98 -4.69 1.33", "In -1.98 -4.69 1.33", "In -2.01 2.26 -1.59", "In 2.01 2.26 -1.59", "In 4.08 -1.18 1.28", "In -4.08 -1.18 1.27"]}, {"charge": 0, "method": "HSE06", "net_spin_μB": 1, "structure": "One Sn lies 0.09 Å outwards and 0.37 Å sideways from a site of In, with 1 O at 2.14 Å, 2 Se at 2.73 Å and 1 In at 2.96 Å. One O lies 0.78 Å inwards and 0.14 Å sideways from a site of Se, with 1 Sn at 2.14 Å and 2 In at 2.15 Å. The two sites are 2.64 Å apart. The Sn and the O are 2.13 Å apart.", "largest_moments_μB": ["Sn 0.20", "In 0.12", "Se 0.08", "Se 0.08", "O 0.08", "Se 0.06", "Se 0.06"], "Bader_charges_e": ["Sn +0.99", "O -1.28"], "one_electron_levels_in_the_gap_eV": {"HSE06": ["1.42: up, filled, 43% on Se, 28% on In, 20% on Sn, 9% on O", "1.97: down, empty, 47% on Se, 35% on In, 12% on Sn, 6% on O"], "r²SCAN+rVV10 with spin–orbit coupling": ["1.32: filled", "1.69: empty"]}, "nearest_atoms": ["Sn 0.00 -1.05 1.42", "O 0.00 1.05 1.79", "In -1.84 2.05 1.29", "In 1.84 2.05 1.29", "Se 1.98 -2.52 2.57", "Se -1.98 -2.53 2.57", "In 0.00 -1.42 -1.51", "Se 3.89 0.92 2.58", "Se -3.89 0.92 2.58", "Se -1.96 4.35 2.60", "Se 1.96 4.35 2.60", "In -2.00 2.08 -1.51", "In 2.00 2.08 -1.51", "In 2.00 -4.90 1.36", "In -2.00 -4.90 1.37", "In 4.04 -1.41 1.34", "In -4.04 -1.41 1.34"]}, {"charge": -1, "method": "HSE06", "net_spin_μB": 0, "structure": "One Sn lies 0.69 Å outwards and 0.57 Å sideways from a site of In, with 1 O at 2.25 Å, 2 Se at 2.90 Å and 1 In at 3.09 Å. One O lies 0.81 Å inwards and 0.47 Å sideways from a site of Se, with 2 In at 2.09 Å and 1 Sn at 2.25 Å. The two sites are 2.64 Å apart. The Sn and the O are 2.26 Å apart.", "Bader_charges_e": ["Sn +0.91", "O -1.30"], "one_electron_levels_in_the_gap_eV": {"HSE06": ["0.05: filled, 64% on Se, 32% on In", "0.12: filled, 65% on Se, 35% on In", "0.18: filled, 66% on Se, 27% on In", "0.89: filled, 43% on Se, 25% on Sn, 23% on In, 9% on O"], "r²SCAN+rVV10 with spin–orbit coupling": ["0.07 (×2): filled", "0.11 (×2): filled", "0.22 (×2): filled", "0.92 (×2): filled"]}, "charge_correction_eV": 0.67, "nearest_atoms": ["Sn 0.00 -1.12 2.15", "O 0.00 1.12 1.84", "In -1.85 1.91 1.28", "In 1.85 1.91 1.28", "In 0.00 -1.63 -0.90", "Se 2.15 -2.96 2.76", "Se -2.15 -2.96 2.76", "Se -1.98 4.18 2.63", "Se 1.98 4.18 2.63", "Se -3.85 0.67 2.61", "Se 3.85 0.67 2.61", "In 1.99 1.82 -1.50", "In -1.99 1.82 -1.50", "In 4.01 -1.71 1.43", "In -4.01 -1.71 1.43", "In 2.02 -5.20 1.46", "In -2.03 -5.20 1.46"], "next_states_found": [{"higher_by_eV": {"HSE06": 0.18}, "net_spin_μB": 0, "structure": "One Sn lies 0.58 Å beyond the sheet's outer plane of atoms, with 1 O at 2.10 Å and 2 Se at 2.82 Å. One O lies 0.64 Å inwards and 0.11 Å sideways from a site of Se, with 1 Sn at 2.10 Å and 2 In at 2.16 Å. A site of In is empty, and around it Se–Se is 4.09 Å, against 4.04 Å in the perfect sheet. The two sites are 2.64 Å apart. The Sn and the O are 2.10 Å apart."}]}], "lowest_neutral_shapes_of_the_search": [{"method": "r²SCAN+rVV10, roughly, in the small cell", "above_the_lowest_eV": 0.0, "net_spin_μB": 1, "structure": "One Sn lies 0.06 Å outwards and 0.44 Å sideways from a site of In, with 1 O at 2.14 Å, 2 Se at 2.71 and 2.79 Å and 1 In at 2.93 Å. One O lies 0.73 Å inwards and 0.16 Å sideways from a site of Se, with 1 Sn at 2.14 Å and 2 In at 2.14 and 2.18 Å. The two sites are 2.64 Å apart. The Sn and the O are 2.15 Å apart."}, {"method": "r²SCAN+rVV10, roughly, in the small cell", "above_the_lowest_eV": 0.43, "net_spin_μB": 1, "structure": "One Sn lies 0.68 Å beyond the sheet's outer plane of atoms, with 1 O at 2.11 Å and 2 Se at 2.76 and 2.83 Å. One O lies 0.60 Å inwards and 0.13 Å sideways from a site of Se, with 1 Sn at 2.11 Å and 2 In at 2.17 Å. A site of In is empty, and around it Se–Se is 3.75 Å, against 4.01 Å in the perfect sheet. The two sites are 2.65 Å apart. The Sn and the O are 2.11 Å apart."}], "run_times": ["r²SCAN+rVV10 single point in our DFT code (36 atoms): 12 s on 4 vCPUs (AMD EPYC).", "r²SCAN+rVV10 rough relaxations of the search, up to eight in turn, in our DFT code, 16 runs (36 atoms): 70 to 1,397 s each on 4 vCPUs (AMD EPYC 9755).", "relaxations with a learned potential, and not DFT (36 atoms): 5 s on one shared H100.", "r²SCAN+rVV10 single point in our DFT code, 4 runs (144 atoms): 93 to 197 s each on 16 vCPUs (AMD EPYC, AMD EPYC 9755).", "r²SCAN+rVV10 relaxation in our DFT code, in which at least one calculation stopped for want of memory, 5 runs (144 atoms): 196 to 527 s each on 16 vCPUs (AMD EPYC 9755, Intel Xeon 6975P-C).", "r²SCAN+rVV10 relaxation in our DFT code, 5 runs (144 atoms): 23 to 41 s each on one H100.", "r²SCAN+rVV10 relaxation in our DFT code, 4 runs (144 atoms): 359 to 549 s each on 16 vCPUs (AMD EPYC 9755).", "HSE06 single point in our DFT code (144 atoms): 19 s on one H100.", "HSE06 relaxation in our DFT code, 9 runs (144 atoms): 20 to 44 s each on one H100.", "HSE06 search for a lower electronic state in our DFT code, 3 runs (144 atoms): 71 to 87 s each on one H100.", "r²SCAN+rVV10 search for a lower electronic state in our DFT code, in which at least one calculation stopped for want of memory, 3 runs (144 atoms): 216 to 386 s each on 16 vCPUs (AMD EPYC 9755, Intel Xeon 6975P-C).", "r²SCAN+rVV10 search for a lower electronic state in our DFT code, 3 runs (144 atoms): 20 to 23 s each on one H100.", "screened hybrid single point in our DFT code (144 atoms): 60 s on one H200.", "screened hybrid single point with a search for a lower electronic state in our DFT code, 3 runs (144 atoms): 90 to 206 s each on one H100.", "rev-vdW-DF2 single point in our DFT code (144 atoms): 96 s on 16 vCPUs (AMD EPYC).", "rev-vdW-DF2 relaxation with a search for a lower electronic state in our DFT code, 3 runs (144 atoms): 278 to 1,306 s each on 16 vCPUs (AMD EPYC 9755).", "r²SCAN+rVV10 spin–orbit single point in our DFT code (144 atoms): 19 s on one H200.", "r²SCAN+rVV10 spin–orbit single point with a search for a lower electronic state in our DFT code, 3 runs (144 atoms): 22 to 66 s each on one H100.", "r²SCAN+rVV10 single point in our DFT code, in which at least one calculation stopped for want of memory (144 atoms): 238 s on 16 vCPUs (AMD EPYC 9755).", "r²SCAN+rVV10 single point in our DFT code (144 atoms): 15 s on one H100."]}